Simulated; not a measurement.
{"series": "Core levels after a step on Si(100)-(2×1), with one H on each dimer atom: SbL₃ binds at Si–H and loses L as HL", "what_changes": "the ligand L", "about": "These values are gathered from the members' own records, and the series may have further members that aren't given here. A pair of members is compared in the methods that have both. The methods disagree on it if two put it in opposite orders, each by more than any stated margin, and it's otherwise too close to tell if one is within that margin. Signs are counted likewise. A percentage is null where the mean size is within the margin. Agreement between methods doesn't show that they're right.", "quantities": [{"quantity": "Sb 3d5/2 binding energy from the clean face's vacuum level, in eV", "methods_and_checks": ["Plane-wave PAW DFT in VASP 6.6.1, as the difference of total energies with and without a core hole, corrected on a surface for the hole's periodic images. Each functional takes the same structure, which r²SCAN+rVV10 in our DFT code relaxed, mostly from a learned potential's proposal. Each element's binding energies are tied to one measured line, so the functionals' agreement on their size shows little, and it's their changes between members that test them. The runs have a frozen core, and on our test molecules r²SCAN's 2p shifts of Al, Si, P and S were on average 6 to 7% larger than all-electron PySCF's, by up to 0.6 eV, and some metals' were off by as large a share or more. A small shift whose initial- and final-state parts nearly cancel can be off by a larger one. A member with unlike atoms of an element gives the sort that its note names. Unless the quantity names an element, that atom can be of another element from one member to the next, as the one that binds comes first. Outside metals each face has its own zero, its vacuum level, so a change of binding energy between faces includes that of their potentials, and spectra wouldn't show it as it stands. Members can differ in their site and coverage, and their own records have the known errors."], "members": [{"member": "Cl", "note": "3d5/2 of Sb in Cl2Sb, bonded to 2 Cl, and to Si of the surface; its own record has a doubt; its sort is unchecked against measurements. Its energy was slow to settle, probably as electrons drifted into a level that the hole pulls down, so every functional's value may include some or all of that transfer.", "r²SCAN": 534.63, "HSE06": 534.7, "PBEsol": 534.57}, {"member": "NMe₂", "note": "3d5/2 of Sb in C4H12N2Sb, bonded to 2 N, and to Si of the surface; its own record has a doubt; its sort is unchecked against measurements. Its energy was slow to settle, probably as electrons drifted into a level that the hole pulls down, so every functional's value may include some or all of that transfer.", "r²SCAN": 533.3, "HSE06": 533.35, "PBEsol": 533.3}, {"member": "OEt", "note": "3d5/2 of Sb in C4H10O2Sb, bonded to 2 O, and to Si of the surface; its own record has a doubt; its sort is unchecked against measurements. Its energy was slow to settle, probably as electrons drifted into a level that the hole pulls down, so every functional's value may include some or all of that transfer.", "r²SCAN": 533.89, "HSE06": 533.95, "PBEsol": 533.87}], "agreement": {"margin": 0.1, "all methods": {"on_each_member's_sign": {"agree": 3, "disagree": 0}, "on_each_pair's_order": {"agree": 3, "disagree": 0}}, "HSE06 against r²SCAN": {"on_each_member's_sign": {"agree": 3, "disagree": 0}, "on_each_pair's_order": {"agree": 3, "disagree": 0}, "mean_difference": 0.06, "mean_absolute_difference_as_percent_of_the_mean_size": 0.0, "mean_absolute_difference_in_changes_between_members_as_percent_of_their_mean_size": 1.5}, "PBEsol against r²SCAN": {"on_each_member's_sign": {"agree": 3, "disagree": 0}, "on_each_pair's_order": {"agree": 3, "disagree": 0}, "mean_difference": -0.0267, "mean_absolute_difference_as_percent_of_the_mean_size": 0.0, "mean_absolute_difference_in_changes_between_members_as_percent_of_their_mean_size": 4.5}}}, {"quantity": "shift from the substrate's own line, of a surface atom that the species has changed, in eV", "methods_and_checks": ["Plane-wave PAW DFT in VASP 6.6.1, as the difference of total energies with and without a core hole, corrected on a surface for the hole's periodic images. Each functional takes the same structure, which r²SCAN+rVV10 in our DFT code relaxed, mostly from a learned potential's proposal. Each element's binding energies are tied to one measured line, so the functionals' agreement on their size shows little, and it's their changes between members that test them. The runs have a frozen core, and on our test molecules r²SCAN's 2p shifts of Al, Si, P and S were on average 6 to 7% larger than all-electron PySCF's, by up to 0.6 eV, and some metals' were off by as large a share or more. A small shift whose initial- and final-state parts nearly cancel can be off by a larger one. A member with unlike atoms of an element gives the sort that its note names. Unless the quantity names an element, that atom can be of another element from one member to the next, as the one that binds comes first. Outside metals each face has its own zero, its vacuum level, so a change of binding energy between faces includes that of their potentials, and spectra wouldn't show it as it stands. Members can differ in their site and coverage, and their own records have the known errors."], "members": [{"member": "Cl", "note": "2p3/2 of surface Si bonded to 3 Si, and to Sb of the species; its own record has a doubt; its sort is unchecked against measurements. Its energy was slow to settle, probably as electrons drifted into a level that the hole pulls down, so every functional's value may include some or all of that transfer.", "HSE06": 0.27, "PBEsol": 0.27}, {"member": "NMe₂", "note": "2p3/2 of surface Si bonded to 3 Si, and to Sb of the species; its own record has a doubt; its sort is unchecked against measurements. Its energy was slow to settle, probably as electrons drifted into a level that the hole pulls down, so every functional's value may include some or all of that transfer.", "HSE06": 0.08, "PBEsol": 0.08}, {"member": "OEt", "note": "2p3/2 of surface Si bonded to 3 Si, and to Sb of the species; its own record has a doubt; its sort is unchecked against measurements. Its energy was slow to settle, probably as electrons drifted into a level that the hole pulls down, so every functional's value may include some or all of that transfer.", "HSE06": 0.06, "PBEsol": 0.09}]}, {"quantity": "C 1s binding energy from the clean face's vacuum level, in eV", "methods_and_checks": ["Plane-wave PAW DFT in VASP 6.6.1, as the difference of total energies with and without a core hole, corrected on a surface for the hole's periodic images. Each functional takes the same structure, which r²SCAN+rVV10 in our DFT code relaxed, mostly from a learned potential's proposal. Each element's binding energies are tied to one measured line, so the functionals' agreement on their size shows little, and it's their changes between members that test them. The runs have a frozen core, and on our test molecules r²SCAN's 2p shifts of Al, Si, P and S were on average 6 to 7% larger than all-electron PySCF's, by up to 0.6 eV, and some metals' were off by as large a share or more. A small shift whose initial- and final-state parts nearly cancel can be off by a larger one. A member with unlike atoms of an element gives the sort that its note names. Unless the quantity names an element, that atom can be of another element from one member to the next, as the one that binds comes first. Outside metals each face has its own zero, its vacuum level, so a change of binding energy between faces includes that of their potentials, and spectra wouldn't show it as it stands. Members can differ in their site and coverage, and their own records have the known errors."], "members": [{"member": "NMe₂", "note": "1s of C in C4H12N2Sb, bonded to 3 H and N; its own record has a doubt; its sort is unchecked against measurements. Its energy was slow to settle, probably as electrons drifted into a level that the hole pulls down, so every functional's value may include some or all of that transfer.", "HSE06": 289.95, "PBEsol": 289.99}, {"member": "OEt", "note": "1s of C in C4H10O2Sb, bonded to 2 H, O and C; its own record has a doubt; its sort is unchecked against measurements. Its energy was slow to settle, probably as electrons drifted into a level that the hole pulls down, so every functional's value may include some or all of that transfer.", "r²SCAN": 290.53, "HSE06": 290.53, "PBEsol": 290.6}]}]}